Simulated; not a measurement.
{"formula": "InSe3", "space_group": "P1", "property": "Seebeck coefficient against doping and temperature", "of": {"carriers": "holes"}, "method": {"name": "Boltzmann equation at a constant relaxation time, on HSE06's bands with spin–orbit coupling, as our own script fitted them to its levels and r²SCAN's", "program": "The DFT code and BoltzTraP2 26.3.1", "known_error": "In our tests on 16 doped crystals with gaps under 1 eV in r²SCAN, it missed 66 measured coefficients by 20 μV/K in the median, and nine in ten by under 70."}, "notes": ["BoltzTraP2 interpolated the bands from 619 k-points that symmetry leaves distinct, and misses further points near the edges by about 1 meV.", "Each mass is that of one parabolic band with as many holes and the same conductivity or Seebeck coefficient.", "The values without an axis are for grains of all orientations side by side. In so low a symmetry the axes are the conductivity's principal ones, which are found anew at each doping and temperature.", "While one sign of carrier conducts, the coefficient depends on how the relaxation time changes with energy, and not on its length. The second set of values has scattering in proportion to the density of states, which in doped crystals missed measurements by more, nearly always falling short, and sometimes had the wrong sign.", "Doping only moves the Fermi level in the static crystal's bands, which is crude at 10²¹ per cm³. Phonon drag and polarons are left out, and whether the crystal can be so doped or so heated isn't calculated."], "caution": "Some of these results are doubtful; see the notes after them.", "values": {"net_doping_per_cm3": [1e+18, 1e+19, 1e+20, 1e+21], "seebeck_coefficient_microvolt_per_K": {"300 K": [614, 417, 226, 86], "600 K": [714, 516, 320, 144], "900 K": [751, 559, 362, 169]}, "seebeck_coefficient_with_scattering_by_density_of_states_microvolt_per_K": {"300 K": [558, 361, 173, 65], "600 K": [667, 469, 276, 127], "900 K": [697, 533, 338, 163]}, "seebeck_coefficient_by_axis_microvolt_per_K": {"best conducting": {"300 K": [615, 417, 226, 71], "600 K": [694, 496, 299, 108], "900 K": [719, 527, 329, 134]}, "second": {"300 K": [625, 427, 238, 157], "600 K": [791, 593, 399, 220], "900 K": [824, 629, 430, 218]}, "third": {"300 K": [596, 398, 205, 48], "600 K": [672, 474, 276, 92], "900 K": [692, 513, 316, 127]}}, "conductivity_over_relaxation_time_1e18_per_ohm_m_s": {"300 K": [0.016, 0.16, 1.6, 13], "600 K": [0.014, 0.14, 1.4, 13], "900 K": [0.014, 0.14, 1.3, 13]}, "conductivity_over_relaxation_time_by_axis_1e18_per_ohm_m_s": {"best conducting": {"300 K": [0.035, 0.35, 3.4, 28], "600 K": [0.029, 0.29, 2.8, 24], "900 K": [0.024, 0.24, 2.4, 21]}, "second": {"300 K": [0.0078, 0.078, 0.76, 7.6], "600 K": [0.0098, 0.098, 1.0, 13], "900 K": [0.013, 0.13, 1.4, 16]}, "third": {"300 K": [0.0059, 0.058, 0.55, 3.1], "600 K": [0.0041, 0.041, 0.39, 2.7], "900 K": [0.0032, 0.031, 0.3, 2.4]}}, "undoped_seebeck_coefficient_microvolt_per_K": {"900 K": -447}, "undoped_seebeck_coefficient_with_scattering_by_density_of_states_microvolt_per_K": {"900 K": -746}, "undoped_seebeck_coefficient_by_axis_microvolt_per_K": {"best conducting": {"900 K": -516}, "second": {"900 K": -610}, "third": {"900 K": 39}}, "undoped_conductivity_over_relaxation_time_1e18_per_ohm_m_s": {"900 K": 0.0019}, "undoped_conductivity_over_relaxation_time_by_axis_1e18_per_ohm_m_s": {"best conducting": {"900 K": 0.0037}, "second": {"900 K": 0.001}, "third": {"900 K": 0.00086}}, "undoped_carriers_of_each_sign_per_cm3": {"900 K": 3.2e+16}, "fermi_level_below_the_valence_band_top_eV": {"300 K": [-0.12, -0.06, 0.0, 0.12], "600 K": [-0.3, -0.18, -0.06, 0.1], "900 K": [-0.5, -0.32, -0.14, 0.08]}, "conductivity_mass_in_electron_masses": {"300 K": [1.7, 1.8, 1.8, 2.2], "600 K": [2.0, 2.0, 2.0, 2.1], "900 K": [2.1, 2.1, 2.1, 2.1]}, "seebeck_mass_in_electron_masses": {"300 K": [2.5, 2.6, 2.6, 3.0], "600 K": [2.8, 2.8, 2.8, 2.9], "900 K": [2.6, 2.6, 2.6, 2.4]}, "highest_power_factor_over_relaxation_time_1e10_W_per_m_K2_s": {"300 K": 9.7, "600 K": 28, "900 K": 37}, "doping_at_that_power_factor_per_cm3": {"300 K": 4e+20, "600 K": 1e+21, "900 K": 1e+21}, "seebeck_coefficient_at_that_power_factor_microvolt_per_K": {"300 K": 124, "600 K": 144, "900 K": 172}, "gap_of_these_bands_eV": 1.4}, "structure": {"cell": {"a": 4.102, "b": 7.622, "c": 8.078, "alpha": 67.22, "beta": 84, "gamma": 81}, "sites": [["In", "1a", 0, 0, 0], ["In", "1a", 0.4339, 0.4613, 0.7293], ["Se", "1a", 0.2597, 0.8247, 0.5396], ["Se", "1a", 0.4144, 0.5359, 0.2465], ["Se", "1a", 0.4706, 0.2672, 0.5252], ["Se", "1a", 0.5559, 0.9015, 0.8641], ["Se", "1a", 0.9059, 0.3609, 0.9621], ["Se", "1a", 0.9793, 0.7258, 0.347]], "relaxed_in": "r²SCAN+rVV10", "starting_structure": "a calculated one from the Alexandria database"}, "ground_state": {"method": "r²SCAN+rVV10", "program": "dft", "energy_above_hull_meV_per_atom": 85, "magnetic_order": "none"}, "notes_on_the_results": {"notes": ["The bands are r²SCAN's, corrected by a fit to HSE06's own levels at 42 k-points. Near the edges the fit misses a point that is left out of it by about 6 meV, on average.", "The bands have a gap of 1.40 eV, against a gap of 0.91 eV in r²SCAN with spin–orbit coupling.", "Within 0.3 eV of their top, the valence bands have maxima at a point near k = (0.02, −0.05, 0.31) (one valley, in one spin–orbit branch), at the zone-boundary point k = (0, 0, 0.5) (one valley, in one spin–orbit branch, 0.01 eV lower) and at the zone-boundary point k = (0.5, 0, 0.5) (one valley, 0.14 eV lower). Here k is in the reciprocal axes of the conventional cell. Valleys with a barrier of under 15 meV between them count as one. Where the coupling parts the spins, a valley that is named for a point may lie beside it.", "At 900 K and light doping, the undoped crystal's own electrons and holes shrink the second set's values, which then hang on the gap.", "The undoped values hang on the gap, and the coefficient above all on the assumption that electrons and holes have the same relaxation time. At 900 K they hold only for a perfect crystal, since a real one's defects can outnumber so few carriers. At 300 and 600 K the gap is too wide for the sums to give them.", "The highest power factor is sought among the dopings of 10¹⁷ to 10²¹ per cm³ that give the coefficient the carriers' own sign, and leave the Fermi level within 0.5 eV of the gap. At 600 K it is still rising at one of those limits.", "The remaining notes are on the crystal's structure and ground state.", "Another structure of this formula, one from Alexandria in space group P1 too but with its atoms arranged differently, lies 22 meV per atom below the crystal.", "At its size, the gap in r²SCAN+rVV10 is typically 20 to 40% too narrow, by our tests, and can be under half the real one."]}, "run_times": {"this_property": ["r²SCAN single point (8 atoms, 48 k-points): 16 s on 4 vCPUs (AMD EPYC).", "r²SCAN single point (8 atoms, 180 k-points): 14 s on 16 vCPUs (AMD EPYC).", "r²SCAN single point with band energies (8 atoms, 96 k-points, bands at 298 k-points): 22 s on 16 vCPUs (AMD EPYC).", "r²SCAN single point with band energies (8 atoms, 96 k-points, bands at 22 k-points): 32 s on 4 vCPUs (AMD EPYC).", "r²SCAN+SOC single point with band energies, 9 runs (8 atoms, 96 k-points): from 26 s (bands at 16 k-points) to 64 s (bands at 98 k-points) on 16 vCPUs (AMD EPYC), summing to 6.8 min.", "Gaussian-process model of a hybrid's correction to the bands, 3 runs: 2 to 3 s each on 4 vCPUs (AMD EPYC), summing to 8 s.", "HSE06+SOC single point with band energies, 2 runs (8 atoms, 16 k-points, light settings): 2.5 min (bands at 12 k-points) and 2.9 min (bands at 18 k-points) on 16 vCPUs (AMD EPYC).", "BoltzTraP2, band interpolation and Boltzmann transport (8 atoms, 12 bands, 619 irreducible k-points): 10 s on 4 vCPUs (AMD EPYC).", "BoltzTraP2, band interpolation and search for valleys (8 atoms, 12 bands, 619 irreducible k-points): 6 s on 4 vCPUs (AMD EPYC).", "Together these used 3.5 vCPU-hours."]}}